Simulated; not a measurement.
{"series": "The ions of MoCp(CO)ₙ, in the gas", "what_changes": "the number of CO ligands, n", "about": "These values are gathered from the members' own records, and the series may have further members that aren't given here. A pair of members is compared in the methods that have both. The methods disagree on it if two put it in opposite orders, each by more than any stated margin, and it's otherwise too close to tell if one is within that margin. Signs are counted likewise. A percentage is null where the mean size is within the margin. Agreement between methods doesn't show that they're right.", "quantities": [{"quantity": "the vertical ionisation energy, in eV", "methods_and_checks": ["Single points in PySCF, in a triple-zeta basis with diffuse functions (quadruple zeta for CCSD(T)), on ωB97X-D3(BJ) structures, with a shared spin–orbit shift and, unless the value is vertical, zero-point energy. A member may never have been made. The check that follows covers only the members that are marked as within it. On 24 measured vertical ionisation energies of transition metals' compounds (d⁰ and d¹⁰ halides and oxides, metallocenes and two carbonyls), ωB97M-V is off by a mean of 0.22 eV (2.3%), which passes the limit of 5% that was set beforehand, as do its trends."], "members": [{"member": "MoCp", "note": "It's within the check.", "ωB97M-V": 6.14, "PBE0-D3(BJ)": 6.13, "r²SCAN-D4": 6.2, "B2GP-PLYP-D3(BJ)": 6.09, "CCSD(T)": 6.18}, {"member": "MoCp(CO)", "note": "It's within the check. The sextet of MoCp(CO) lies too close to its doublet to be sure of its spin. In the reference determinant of B2GP-PLYP-D3(BJ), MoCp(CO) is a mixture of spins (⟨S²⟩ is 0.91, against 0.75 for a pure doublet), which makes B2GP-PLYP-D3(BJ) less sure.", "ωB97M-V": 6.58, "PBE0-D3(BJ)": 6.58, "r²SCAN-D4": 6.57, "B2GP-PLYP-D3(BJ)": 6.66, "CCSD(T)": 6.69}, {"member": "MoCp(CO)2", "note": "It's within the check. In ωB97M-V, MoCp(CO)2⁺ at the neutral's structure is a mixture of spins (⟨S²⟩ is 0.46, against 0.00 for a pure singlet), and no energy is corrected for that.", "ωB97M-V": 7.07, "PBE0-D3(BJ)": 7.16, "r²SCAN-D4": 7.2, "B2GP-PLYP-D3(BJ)": 7.23}, {"member": "MoCp(CO)3", "note": "It's within the check. In ωB97M-V, MoCp(CO)3⁺ at the neutral's structure is a mixture of spins (⟨S²⟩ is 0.39, against 0.00 for a pure singlet), and no energy is corrected for that.", "ωB97M-V": 7.64, "PBE0-D3(BJ)": 7.77, "r²SCAN-D4": 7.8, "B2GP-PLYP-D3(BJ)": 7.82}], "agreement": {"margin": 0.05, "all methods": {"on_each_member's_sign": {"agree": 4, "disagree": 0}, "on_each_pair's_order": {"agree": 6, "disagree": 0}}, "PBE0-D3(BJ) against ωB97M-V": {"on_each_member's_sign": {"agree": 4, "disagree": 0}, "on_each_pair's_order": {"agree": 6, "disagree": 0}, "mean_difference": 0.0525, "mean_absolute_difference_as_percent_of_the_mean_size": 0.8, "mean_absolute_difference_in_changes_between_members_as_percent_of_their_mean_size": 10.2}, "r²SCAN-D4 against ωB97M-V": {"on_each_member's_sign": {"agree": 4, "disagree": 0}, "on_each_pair's_order": {"agree": 6, "disagree": 0}, "mean_difference": 0.085, "mean_absolute_difference_as_percent_of_the_mean_size": 1.3, "mean_absolute_difference_in_changes_between_members_as_percent_of_their_mean_size": 11.6}, "B2GP-PLYP-D3(BJ) against ωB97M-V": {"on_each_member's_sign": {"agree": 4, "disagree": 0}, "on_each_pair's_order": {"agree": 6, "disagree": 0}, "mean_difference": 0.0925, "mean_absolute_difference_as_percent_of_the_mean_size": 1.7, "mean_absolute_difference_in_changes_between_members_as_percent_of_their_mean_size": 15.4}, "CCSD(T) against ωB97M-V": {"on_each_member's_sign": {"agree": 2, "disagree": 0}, "on_each_pair's_order": {"agree": 1, "disagree": 0}, "mean_difference": 0.075, "mean_absolute_difference_as_percent_of_the_mean_size": 1.2, "mean_absolute_difference_in_changes_between_members_as_percent_of_their_mean_size": 15.9}}}, {"quantity": "the adiabatic ionisation energy, in eV", "methods_and_checks": ["Single points in PySCF, in a triple-zeta basis with diffuse functions (quadruple zeta for CCSD(T)), on ωB97X-D3(BJ) structures, with a shared spin–orbit shift and, unless the value is vertical, zero-point energy. A member may never have been made. Each ion has the lowest form that any start reached. Other isomers weren't searched for, and may lie lower. The check that follows covers only the members that are marked as within it. On 23 measured adiabatic ionisation energies of transition metals' compounds (small oxides, carbonyls, Cp compounds and three monofluorides), ωB97M-V is off by a mean of 0.22 eV (2.9%), which passes the limit of 5% that was set beforehand, as do its trends."], "members": [{"member": "MoCp", "note": "It's within the check.", "ωB97M-V": 5.75, "PBE0-D3(BJ)": 5.79, "r²SCAN-D4": 5.93, "B2GP-PLYP-D3(BJ)": 5.63, "CCSD(T)": 5.77}, {"member": "MoCp(CO)", "note": "It's within the check. The sextet of MoCp(CO) lies too close to its doublet to be sure of its spin. In the reference determinant of B2GP-PLYP-D3(BJ), MoCp(CO) is a mixture of spins (⟨S²⟩ is 0.91, against 0.75 for a pure doublet), which makes B2GP-PLYP-D3(BJ) less sure.", "ωB97M-V": 6.35, "PBE0-D3(BJ)": 6.41, "r²SCAN-D4": 6.45, "B2GP-PLYP-D3(BJ)": 6.48, "CCSD(T)": 6.5}, {"member": "MoCp(CO)2", "note": "It's within the check. The singlet of MoCp(CO)2⁺ lies too close to its triplet to be sure of its spin.", "ωB97M-V": 6.78, "PBE0-D3(BJ)": 6.92, "r²SCAN-D4": 7.02, "B2GP-PLYP-D3(BJ)": 7.04}, {"member": "MoCp(CO)3", "note": "It's within the check.", "ωB97M-V": 7.14, "PBE0-D3(BJ)": 7.36, "r²SCAN-D4": 7.47, "B2GP-PLYP-D3(BJ)": 7.34}], "agreement": {"margin": 0.05, "all methods": {"on_each_member's_sign": {"agree": 4, "disagree": 0}, "on_each_pair's_order": {"agree": 6, "disagree": 0}}, "PBE0-D3(BJ) against ωB97M-V": {"on_each_member's_sign": {"agree": 4, "disagree": 0}, "on_each_pair's_order": {"agree": 6, "disagree": 0}, "mean_difference": 0.115, "mean_absolute_difference_as_percent_of_the_mean_size": 1.8, "mean_absolute_difference_in_changes_between_members_as_percent_of_their_mean_size": 13.5}, "r²SCAN-D4 against ωB97M-V": {"on_each_member's_sign": {"agree": 4, "disagree": 0}, "on_each_pair's_order": {"agree": 6, "disagree": 0}, "mean_difference": 0.212, "mean_absolute_difference_as_percent_of_the_mean_size": 3.3, "mean_absolute_difference_in_changes_between_members_as_percent_of_their_mean_size": 16.3}, "B2GP-PLYP-D3(BJ) against ωB97M-V": {"on_each_member's_sign": {"agree": 4, "disagree": 0}, "on_each_pair's_order": {"agree": 6, "disagree": 0}, "mean_difference": 0.118, "mean_absolute_difference_as_percent_of_the_mean_size": 2.7, "mean_absolute_difference_in_changes_between_members_as_percent_of_their_mean_size": 26.3}, "CCSD(T) against ωB97M-V": {"on_each_member's_sign": {"agree": 2, "disagree": 0}, "on_each_pair's_order": {"agree": 1, "disagree": 0}, "mean_difference": 0.085, "mean_absolute_difference_as_percent_of_the_mean_size": 1.4, "mean_absolute_difference_in_changes_between_members_as_percent_of_their_mean_size": 21.7}}}, {"quantity": "the adiabatic electron affinity, in eV", "methods_and_checks": ["Single points in PySCF, in a triple-zeta basis with diffuse functions (quadruple zeta for CCSD(T)), on ωB97X-D3(BJ) structures, with a shared spin–orbit shift and, unless the value is vertical, zero-point energy. A member may never have been made. Each ion has the lowest form that any start reached. Other isomers weren't searched for, and may lie lower. The check that follows covers only the members that are marked as within it. On 36 measured adiabatic electron affinities of transition metals' compounds (mostly oxides and carbonyls, with only two halides), ωB97M-V is off by a mean of 0.20 eV (9.8%), which passes the limit of 12% that was set beforehand, as do its trends."], "members": [{"member": "MoCp", "note": "It's within the check.", "ωB97M-V": 0.94, "PBE0-D3(BJ)": 0.97, "r²SCAN-D4": 1.06, "B2GP-PLYP-D3(BJ)": 0.95, "CCSD(T)": 1.12}, {"member": "MoCp(CO)", "note": "It's within the check. The methods disagree on the spin of MoCp(CO)⁻: the singlet is lower in B2GP-PLYP-D3(BJ), by up to 0.10 eV. The relaxed MoCp(CO)⁻ is taken as the quintet in every method. In B2GP-PLYP-D3(BJ) the vertical affinity is above the adiabatic one, by up to 0.10 eV in electronic energy, which a method's own lowest structures and states couldn't give. These are single points on ωB97X-D3(BJ)'s, so at least one of the two values is poor there. Its own record has more doubts.", "ωB97M-V": 0.77, "PBE0-D3(BJ)": 0.77, "r²SCAN-D4": 0.9, "B2GP-PLYP-D3(BJ)": 0.64, "CCSD(T)": 0.8}, {"member": "MoCp(CO)2", "note": "It's within the check. ", "ωB97M-V": 1.45, "PBE0-D3(BJ)": 1.58, "r²SCAN-D4": 1.64, "B2GP-PLYP-D3(BJ)": 1.86}, {"member": "MoCp(CO)3", "note": "It's within the check. ωB97M-V's adiabatic electron affinity is 0.31 eV (12%) below the measured value that our check had for this molecule. Either may be at fault.", "ωB97M-V": 2.32, "PBE0-D3(BJ)": 2.5, "r²SCAN-D4": 2.6, "B2GP-PLYP-D3(BJ)": 2.71}], "agreement": {"margin": 0.05, "all methods": {"on_each_member's_sign": {"agree": 4, "disagree": 0}, "on_each_pair's_order": {"agree": 6, "disagree": 0}}, "PBE0-D3(BJ) against ωB97M-V": {"on_each_member's_sign": {"agree": 4, "disagree": 0}, "on_each_pair's_order": {"agree": 6, "disagree": 0}, "mean_difference": 0.085, "mean_absolute_difference_as_percent_of_the_mean_size": 6.2, "mean_absolute_difference_in_changes_between_members_as_percent_of_their_mean_size": 12.4}, "r²SCAN-D4 against ωB97M-V": {"on_each_member's_sign": {"agree": 4, "disagree": 0}, "on_each_pair's_order": {"agree": 6, "disagree": 0}, "mean_difference": 0.18, "mean_absolute_difference_as_percent_of_the_mean_size": 13.1, "mean_absolute_difference_in_changes_between_members_as_percent_of_their_mean_size": 10.5}, "B2GP-PLYP-D3(BJ) against ωB97M-V": {"on_each_member's_sign": {"agree": 4, "disagree": 0}, "on_each_pair's_order": {"agree": 6, "disagree": 0}, "mean_difference": 0.17, "mean_absolute_difference_as_percent_of_the_mean_size": 17.2, "mean_absolute_difference_in_changes_between_members_as_percent_of_their_mean_size": 38.8}, "CCSD(T) against ωB97M-V": {"on_each_member's_sign": {"agree": 2, "disagree": 0}, "on_each_pair's_order": {"agree": 1, "disagree": 0}, "mean_difference": 0.105, "mean_absolute_difference_as_percent_of_the_mean_size": 12.3, "mean_absolute_difference_in_changes_between_members_as_percent_of_their_mean_size": 88.2}}}, {"quantity": "the peak of the total cross section for ionisation by electrons, in Å²", "methods_and_checks": ["The binary-encounter-Bethe (BEB) model, on PySCF's Hartree–Fock orbitals with its threshold moved to DFT's ionisation energy, or on G₀W₀'s levels from ωB97X-D3(BJ). Both have core potentials beyond Ne. On 1 measured peak cross section of a transition metal's compound, BEB on Hartree–Fock's levels is off by 0.30 Å² (2.0%), but that is too few to judge."], "members": [{"member": "MoCp", "BEB on Hartree–Fock's levels": 16.8, "BEB on G₀W₀'s levels": 20.1}, {"member": "MoCp(CO)", "note": "The sextet of MoCp(CO) lies too close to its doublet to be sure of its spin. In the reference determinant of B2GP-PLYP-D3(BJ), MoCp(CO) is a mixture of spins (⟨S²⟩ is 0.91, against 0.75 for a pure doublet), which makes B2GP-PLYP-D3(BJ) less sure.", "BEB on Hartree–Fock's levels": 19.4, "BEB on G₀W₀'s levels": 23.1}, {"member": "MoCp(CO)2", "BEB on Hartree–Fock's levels": 21.2, "BEB on G₀W₀'s levels": 24.8}, {"member": "MoCp(CO)3", "BEB on Hartree–Fock's levels": 22.8, "BEB on G₀W₀'s levels": 26.8}], "agreement": {"BEB on G₀W₀'s levels against BEB on Hartree–Fock's levels": {"on_each_member's_sign": {"agree": 4, "disagree": 0}, "on_each_pair's_order": {"agree": 6, "disagree": 0}, "mean_difference": 3.65, "mean_absolute_difference_as_percent_of_the_mean_size": 18.2, "mean_absolute_difference_in_changes_between_members_as_percent_of_their_mean_size": 11.1}}}, {"quantity": "the mean static electronic polarisability, in Å³", "methods_and_checks": ["ωB97M-V without its VV10 term, in PySCF, with all electrons in x2c-TZVPPall and diffuse functions. The polarisability is the electronic part alone, from the dipole in small static fields. The check that follows covers only the members that are marked as within it. On 16 measured polarisabilities (of hydrides, halides, three metallocenes and OsO4), ωB97M-V is off by a mean of 0.31 Å³ (3.6%), which passes the limit of 6% that was set beforehand, as do its trends."], "members": [{"member": "MoCp", "note": "It has no value, since the dipole didn't change linearly with the field."}, {"member": "MoCp(CO)", "note": "The sextet of MoCp(CO) lies too close to its doublet to be sure of its spin. In the reference determinant of B2GP-PLYP-D3(BJ), MoCp(CO) is a mixture of spins (⟨S²⟩ is 0.91, against 0.75 for a pure doublet), which makes B2GP-PLYP-D3(BJ) less sure.", "ωB97M-V": 16.5}, {"member": "MoCp(CO)2", "ωB97M-V": 18.6}, {"member": "MoCp(CO)3", "ωB97M-V": 20.6}]}]}